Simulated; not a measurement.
{"material": "Nb₃Au on diamond(111)", "family": "contacts to diamond", "design": {"semiconductor": "diamond", "face": "(111)", "contact": "Nb3Au", "termination": null}, "name": "Nb₃Au on diamond(111)", "semiconductor": "diamond", "semiconductor_face": "(111)", "contact": "Nb3Au", "contact_structure": "relaxed from COD 1510254", "contact_space_group": "Pm-3n", "spin": "none, so any magnetic order is left out", "terminating_element": null, "segregated_element": null, "method": "Periodic cells of alternating semiconductor and contact, each with two interfaces and its own orientation of the contact, which takes the strain. The learned potential PET-MAD chose each cell's endings and arrangement. Our DFT code then relaxed all but the semiconductor's middle in r²SCAN (PAW, 480 eV). A barrier joins r²SCAN's Fermi level to the bulk's HSE06 band edges through the electrostatic potential in that middle, with spin–orbit coupling in the valence edge. It and the interface energy are means of the cell's two interfaces. The interface energy is against the bulk semiconductor and the strained contact, whose strain energy is the learned potential's, at the chemical potentials given, which are in the middle of any range that is left free, and against the pure element for any added atoms. That with no reservoir has each cell at the potentials that favour it least, of those that the two crystals allow. A relaxation has settled once its forces are under 0.12 eV/Å and the next step promises under 0.03 eV, or once they are under 0.35 eV/Å and two steps have gained under 0.03 eV.", "check_against_measurements": {"summary": "This method failed its comparison with measurements on such contacts. Against published hole barriers of 38 contacts on bare or terminated diamond, it was 0.62 eV off (root mean square), and 0.31 eV too high on average. The difference between two contacts or terminations was 0.66 eV off, which ties with the 0.67 eV of predicting none. Compounds and interface energies are unchecked. That comparison came before terminated faces were made to keep their order, and a rerun of most of those cases was no better. The calculated gap is 5.30 eV, against a measured 5.47 (as quoted by Baumann and Nemanich, Journal of Applied Physics 83, 2072, 1998). So these values are this method's, and aren't known to be a real contact's.", "properties": {}}, "notes": ["every interface is clean and at 0 K; the search lets the outer 3 to 4 Å of each crystal mix, which for a reactive metal can take up most or all of the contact, as that may be only 11 Å thick", "the search is short and can miss the lowest arrangement, and the barriers have no image lowering or band bending", "the k-mesh is shifted to leave out the zone's centre, so states at a band's very edge aren't sampled; a negative barrier means that the Fermi level lies in the band, and its size is rough", "VASP supplied the band edges' small steps from the k-mesh to the true extrema, and the spin–orbit shift"], "electron_barrier_eV": 4.0, "hole_barrier_eV": 1.29, "hse06_band_gap_eV": 5.3, "interface_energy_J_per_m2": 3.41, "interface_energy_with_no_reservoir_J_per_m2": 3.45, "values_are": "means over the cells", "cells_without_a_result": 0, "barrier_standard_error_eV": 0.1, "barrier_standard_error_is": "from the 0.14 eV by which such a contact's cells usually scatter", "chemical_potentials_against_the_elements_eV": {"C": 0.0, "Nb": -0.09, "Au": -0.26}, "cells": [{"contact_face": "(111)", "contact_strains_percent": [2.4, 2.4], "area_angstrom2": 49.4, "formula": "C201Au9Nb30", "electron_barrier_eV": 3.99, "hole_barrier_eV": 1.31, "interface_energy_J_per_m2": 3.31, "k_mesh": [4, 4, 1], "largest_force_eV_per_angstrom": 0.307, "relaxation_settled": true, "thickest_mixed_layer_angstrom": 0.0, "contact_atoms": 39, "contact_atoms_over_3.6_angstrom_from_the_semiconductors": 25, "structure_from_the_learned_potential": {"lattice_angstrom": [[7.553, 0.0, 0.0], [-3.777, 6.541, 0.0], [-1.961, -0.626, 37.68]], "species": ["Nb", "Nb", "Nb", "Au", "Nb", "Nb", "Au", "Nb", "Nb", "Nb", "Nb", "C", "C", "C", "C", "C", "C", "C", "C", "C", "C", "C", "C", "C", "C", "C", "C", "C", "C", "C", "C", "C", "C", "C", "C", "C", "C", "C", "C", "C", "C", "C", "C", "C", "C", "C", "C", "C", "C", "C", "C", "C", "C", "C", "C", "C", "C", "C", "C", "C", "C", "C", "C", "C", "C", "C", "C", "C", "C", "C", "C", "C", "C", "C", "C", "C", "C", "C", "C", "C", "C", "C", "C", "C", "C", "C", "C", "C", "C", "C", "C", "C", "C", "C", "C", "C", "C", "C", "C", "C", "C", "C", "C", "C", "C", "C", "C", "C", "C", "C", "C", "C", "C", "C", "C", "C", "C", "C", "C", "C", "C", "C", "C", "C", "C", "C", "C", "C", "C", "C", "C", "C", "C", "C", "C", "C", "C", "C", "C", "C", "C", "C", "C", "C", "C", "C", "C", "C", "C", "C", "C", "C", "C", "C", "C", "C", "C", "C", "C", "C", "C", "C", "C", "C", "C", "C", "C", "C", "C", "C", "C", "C", "C", "C", "C", "C", "C", "C", "C", "C", "C", "C", "C", "C", "C", "C", "C", "C", "C", "C", "C", "C", "C", "C", "C", "C", "C", "C", "C", "C", "C", "C", "C", "C", "C", "C", "C", "C", "C", "C", "C", "C", "Nb", "Nb", "Nb", "Nb", "Au", "Nb", "Nb", "Au", "Nb", "Nb", "Nb", "Au", "Nb", "Nb", "Nb", "Au", "Nb", "Nb", "Nb", "Au", "Nb", "Nb", "Nb", "Au", "Nb", "Nb", "Nb", "Au"], "cartesian_positions_angstrom": [[0.987, 0.534, -15.27], [4.853, 3.759, -15.244], [0.33, 5.512, -15.108], [2.128, 3.153, -14.515], [-0.714, 2.681, -13.857], [2.957, 6.097, -13.601], [-1.637, 5.382, -13.243], [4.12, 0.803, -12.469], [4.089, 3.499, -12.371], [1.146, 1.166, -12.313], [1.147, 4.56, -12.308], [6.14, 2.078, -12.062], [0.014, 0.025, -10.564], [6.277, 2.157, -10.565], [2.526, 0.037, -10.556], [1.25, 6.524, -10.537], [2.531, 4.346, -10.52], [3.784, 2.188, -10.509], [5.032, 4.354, -10.529], [-0.014, 4.365, -10.493], [1.258, 2.226, -10.471], [-1.272, 5.096, -10.092], [3.786, 5.102, -10.075], [6.295, 0.706, -10.054], [3.78, 0.737, -10.047], [1.261, 0.743, -10.028], [-0.01, 2.922, -10.028], [1.255, 5.084, -10.026], [5.043, 2.905, -10.014], [2.523, 2.912, -10.001], [6.294, 0.726, -8.487], [3.774, 5.092, -8.486], [-1.266, 5.105, -8.484], [3.778, 0.731, -8.467], [-0.018, 2.911, -8.475], [5.037, 2.913, -8.469], [1.261, 0.741, -8.461], [1.26, 5.09, -8.463], [2.527, 2.914, -8.455], [-0.005, 5.823, -7.967], [5.038, 1.457, -7.969], [-2.526, 5.824, -7.973], [-0.008, 1.46, -7.964], [2.522, 5.82, -7.972], [3.783, 3.64, -7.958], [-1.264, 3.645, -7.966], [1.254, 3.635, -7.965], [2.523, 1.462, -7.955], [0.003, 5.819, -6.418], [0.001, 1.459, -6.421], [5.035, 1.459, -6.424], [2.518, 5.821, -6.427], [3.78, 3.64, -6.418], [-2.516, 5.82, -6.422], [-1.266, 3.647, -6.423], [1.255, 3.637, -6.42], [2.521, 1.457, -6.413], [-1.259, 2.189, -5.917], [-0.005, 4.366, -5.906], [-2.521, 4.369, -5.903], [1.263, 6.549, -5.909], [3.776, 6.547, -5.908], [1.26, 2.184, -5.901], [2.519, 4.368, -5.915], [-1.257, 6.545, -5.908], [3.78, 2.187, -5.906], [-0.001, 4.369, -4.365], [-1.255, 2.188, -4.374], [5.038, 4.368, -4.364], [1.26, 6.548, -4.366], [2.518, 0.002, -4.368], [2.518, 4.368, -4.373], [0.0, 0.0, -4.365], [3.778, 2.184, -4.364], [1.259, 2.184, -4.36], [5.038, 2.912, -3.854], [3.777, 5.088, -3.849], [6.296, 0.735, -3.854], [0.001, 2.916, -3.854], [-1.258, 5.094, -3.851], [1.26, 0.73, -3.853], [2.519, 2.916, -3.852], [1.26, 5.093, -3.853], [3.775, 0.73, -3.851], [5.036, 2.907, -2.313], [3.777, 5.088, -2.313], [6.294, 0.727, -2.313], [0.0, 2.907, -2.313], [-1.259, 5.088, -2.313], [1.259, 0.727, -2.313], [2.518, 2.907, -2.313], [1.259, 5.088, -2.313], [3.777, 0.727, -2.313], [-1.259, 3.634, -1.799], [-2.518, 5.814, -1.799], [0.0, 1.454, -1.799], [1.259, 3.634, -1.799], [0.0, 5.814, -1.799], [2.518, 1.454, -1.799], [3.777, 3.634, -1.799], [2.518, 5.814, -1.799], [5.036, 1.454, -1.799], [-1.259, 3.634, -0.257], [-2.518, 5.814, -0.257], [0.0, 1.454, -0.257], [1.259, 3.634, -0.257], [0.0, 5.814, -0.257], [2.518, 1.454, -0.257], [3.777, 3.634, -0.257], [2.518, 5.814, -0.257], [5.036, 1.454, -0.257], [0.0, 4.361, 0.257], [-1.259, 6.541, 0.257], [1.259, 2.18, 0.257], [2.518, 4.361, 0.257], [1.259, 6.541, 0.257], [3.777, 2.18, 0.257], [5.036, 4.361, 0.257], [0.0, 0.0, 0.257], [-1.259, 2.18, 0.257], [0.0, 4.361, 1.799], [-1.259, 6.541, 1.799], [1.259, 2.18, 1.799], [2.518, 4.361, 1.799], [1.259, 6.541, 1.799], [3.777, 2.18, 1.799], [5.036, 4.361, 1.799], [0.0, 0.0, 1.799], [-1.259, 2.18, 1.799], [1.259, 5.088, 2.313], [3.777, 0.727, 2.313], [2.518, 2.907, 2.313], [3.777, 5.088, 2.313], [6.294, 0.727, 2.313], [5.036, 2.907, 2.313], [-1.259, 5.088, 2.313], [1.259, 0.727, 2.313], [0.0, 2.907, 2.313], [1.259, 5.087, 3.852], [3.774, 0.729, 3.851], [2.514, 2.906, 3.853], [3.773, 5.09, 3.852], [6.295, 0.726, 3.853], [5.037, 2.909, 3.853], [-1.261, 5.085, 3.85], [1.256, 0.728, 3.852], [0.001, 2.908, 3.852], [-1.257, 3.635, 4.37], [-2.518, 5.815, 4.365], [1.257, 3.634, 4.371], [2.515, 5.815, 4.372], [-0.0, 1.456, 4.366], [5.034, 1.453, 4.365], [3.775, 3.634, 4.362], [2.516, 1.452, 4.37], [-0.003, 5.814, 4.363], [-1.268, 3.634, 5.909], [0.002, 1.451, 5.907], [1.26, 3.637, 5.911], [2.51, 5.815, 5.913], [-0.001, 5.812, 5.905], [-2.517, 5.816, 5.908], [5.035, 1.457, 5.909], [3.776, 3.632, 5.903], [2.514, 1.45, 5.912], [-0.003, -0.001, 6.42], [3.773, 2.179, 6.423], [-2.524, 4.362, 6.421], [2.52, 4.357, 6.42], [-0.007, 4.359, 6.414], [6.296, 2.179, 6.419], [-1.256, 6.539, 6.427], [1.251, 6.544, 6.426], [1.263, 2.182, 6.423], [3.768, 6.545, 7.962], [2.516, 4.36, 7.96], [-2.52, 4.359, 7.962], [-0.007, 4.361, 7.955], [6.292, 2.181, 7.958], [3.774, 2.179, 7.977], [1.269, 2.178, 7.968], [-1.259, 6.542, 7.978], [5.031, -0.005, 7.976], [0.006, 2.903, 8.441], [3.766, 5.092, 8.46], [1.253, 5.08, 8.467], [5.036, 2.907, 8.47], [1.255, 0.726, 8.477], [6.286, 0.727, 8.475], [-1.266, 5.087, 8.475], [3.775, 0.725, 8.494], [2.533, 2.914, 8.489], [0.013, 2.899, 9.974], [3.749, 5.108, 9.984], [1.256, 5.087, 10.044], [5.047, 2.915, 10.045], [-1.256, 5.079, 10.046], [1.254, 0.734, 10.055], [6.277, 0.725, 10.053], [2.535, 2.912, 10.084], [3.771, 0.719, 10.104], [1.264, 3.603, 10.464], [-1.218, 3.621, 10.486], [-0.021, 1.471, 10.509], [5.024, 1.458, 10.517], [-2.545, 5.791, 10.53], [-0.01, 5.792, 10.529], [2.516, 1.458, 10.551], [3.81, 3.7, 10.569], [2.499, 5.815, 10.567], [-2.788, 5.476, 11.993], [4.064, 4.171, 12.105], [0.6, 4.448, 12.301], [5.967, 2.346, 12.314], [1.213, 1.162, 12.414], [2.868, 5.985, 13.075], [3.891, 0.502, 13.148], [2.925, 3.203, 13.723], [-1.85, 4.741, 13.776], [0.111, 2.614, 14.587], [1.08, 5.329, 15.203], [4.81, 2.106, 15.221], [1.952, 0.431, 15.256], [3.847, 4.865, 15.907], [-0.845, 4.359, 16.657], [6.641, 0.958, 16.633], [2.082, 2.642, 16.64], [3.866, 0.456, 17.426], [4.82, 3.164, 18.074], [1.937, 4.82, 18.129], [-2.75, 6.511, 18.118], [0.08, 2.646, 18.807], [2.864, 2.15, 19.568], [-0.89, 5.323, 19.569], [5.786, 0.485, 19.62], [3.886, 4.807, 20.317], [1.01, 0.951, 20.977], [5.752, 2.72, 21.017], [1.036, 4.334, 21.077], [3.789, 0.496, 21.748]]}, "structure_relaxed_in_r2scan": {"lattice_angstrom": [[7.553, 0.0, 0.0], [-3.777, 6.541, 0.0], [-1.947, -0.609, 37.712]], "species": ["Nb", "Nb", "Nb", "Au", "Nb", "Nb", "Au", "Nb", "Nb", "Nb", "Nb", "C", "C", "C", "C", "C", "C", "C", "C", "C", "C", "C", "C", "C", "C", "C", "C", "C", "C", "C", "C", "C", "C", "C", "C", "C", "C", "C", "C", "C", "C", "C", "C", "C", "C", "C", "C", "C", "C", "C", "C", "C", "C", "C", "C", "C", "C", "C", "C", "C", "C", "C", "C", "C", "C", "C", "C", "C", "C", "C", "C", "C", "C", "C", "C", "C", "C", "C", "C", "C", "C", "C", "C", "C", "C", "C", "C", "C", "C", "C", "C", "C", "C", "C", "C", "C", "C", "C", "C", "C", "C", "C", "C", "C", "C", "C", "C", "C", "C", "C", "C", "C", "C", "C", "C", "C", "C", "C", "C", "C", "C", "C", "C", "C", "C", "C", "C", "C", "C", "C", "C", "C", "C", "C", "C", "C", "C", "C", "C", "C", "C", "C", "C", "C", "C", "C", "C", "C", "C", "C", "C", "C", "C", "C", "C", "C", "C", "C", "C", "C", "C", "C", "C", "C", "C", "C", "C", "C", "C", "C", "C", "C", "C", "C", "C", "C", "C", "C", "C", "C", "C", "C", "C", "C", "C", "C", "C", "C", "C", "C", "C", "C", "C", "C", "C", "C", "C", "C", "C", "C", "C", "C", "C", "C", "C", "C", "C", "C", "C", "C", "C", "C", "Nb", "Nb", "Nb", "Nb", "Au", "Nb", "Nb", "Au", "Nb", "Nb", "Nb", "Au", "Nb", "Nb", "Nb", "Au", "Nb", "Nb", "Nb", "Au", "Nb", "Nb", "Nb", "Au", "Nb", "Nb", "Nb", "Au"], "cartesian_positions_angstrom": [[1.016, 0.504, -15.279], [4.84, 3.708, -15.223], [0.282, 5.466, -15.238], [2.13, 3.123, -14.397], [-0.701, 2.689, -13.856], [2.918, 6.058, -13.58], [-1.617, 5.413, -13.269], [4.145, 0.834, -12.579], [4.171, 3.468, -12.381], [1.032, 1.113, -12.301], [1.109, 4.728, -12.321], [6.171, 2.033, -12.076], [0.002, -0.003, -10.539], [6.288, 2.146, -10.557], [2.525, 0.029, -10.553], [1.258, 6.527, -10.552], [2.543, 4.34, -10.542], [3.784, 2.173, -10.525], [5.045, 4.351, -10.539], [-0.012, 4.354, -10.502], [1.268, 2.211, -10.481], [-1.263, 5.1, -10.111], [3.795, 5.086, -10.074], [6.299, 0.705, -10.046], [3.782, 0.72, -10.048], [1.263, 0.731, -10.03], [-0.004, 2.906, -10.043], [1.256, 5.08, -10.032], [5.043, 2.897, -10.017], [2.527, 2.901, -10.03], [6.289, 0.72, -8.482], [3.78, 5.093, -8.484], [-1.264, 5.098, -8.5], [3.776, 0.727, -8.476], [-0.012, 2.91, -8.477], [5.038, 2.906, -8.467], [1.26, 0.734, -8.461], [1.266, 5.086, -8.47], [2.523, 2.91, -8.466], [-0.003, 5.815, -7.981], [5.032, 1.451, -7.967], [-2.517, 5.821, -7.979], [-0.006, 1.456, -7.973], [2.522, 5.814, -7.969], [3.78, 3.637, -7.968], [-1.262, 3.644, -7.973], [1.257, 3.634, -7.969], [2.522, 1.456, -7.963], [0.001, 5.813, -6.428], [-0.001, 1.453, -6.426], [5.036, 1.451, -6.422], [2.517, 5.813, -6.421], [3.778, 3.637, -6.422], [-2.52, 5.816, -6.426], [-1.259, 3.641, -6.425], [1.258, 3.634, -6.423], [2.519, 1.455, -6.416], [-1.259, 2.183, -5.915], [-0.0, 4.362, -5.911], [-2.518, 4.364, -5.91], [1.258, 6.54, -5.909], [3.775, 6.542, -5.912], [1.257, 2.181, -5.909], [2.517, 4.361, -5.91], [-1.26, 6.54, -5.915], [3.78, 2.182, -5.908], [-0.0, 4.36, -4.368], [-1.26, 2.181, -4.372], [5.032, 4.364, -4.367], [1.259, 6.541, -4.365], [2.519, -0.001, -4.37], [2.519, 4.362, -4.369], [-0.001, 0.003, -4.369], [3.778, 2.184, -4.366], [1.258, 2.183, -4.365], [5.039, 2.91, -3.855], [3.774, 5.093, -3.854], [6.294, 0.73, -3.855], [-0.004, 2.907, -3.854], [-1.26, 5.087, -3.855], [1.259, 0.727, -3.856], [2.518, 2.909, -3.855], [1.259, 5.087, -3.854], [3.776, 0.729, -3.856], [5.036, 2.907, -2.313], [3.777, 5.088, -2.313], [6.294, 0.727, -2.313], [0.0, 2.907, -2.313], [-1.259, 5.088, -2.313], [1.259, 0.727, -2.313], [2.518, 2.907, -2.313], [1.259, 5.088, -2.313], [3.777, 0.727, -2.313], [-1.259, 3.634, -1.799], [-2.518, 5.814, -1.799], [0.0, 1.454, -1.799], [1.259, 3.634, -1.799], [0.0, 5.814, -1.799], [2.518, 1.454, -1.799], [3.777, 3.634, -1.799], [2.518, 5.814, -1.799], [5.036, 1.454, -1.799], [-1.259, 3.634, -0.257], [-2.518, 5.814, -0.257], [0.0, 1.454, -0.257], [1.259, 3.634, -0.257], [0.0, 5.814, -0.257], [2.518, 1.454, -0.257], [3.777, 3.634, -0.257], [2.518, 5.814, -0.257], [5.036, 1.454, -0.257], [0.0, 4.361, 0.257], [-1.259, 6.541, 0.257], [1.259, 2.18, 0.257], [2.518, 4.361, 0.257], [1.259, 6.541, 0.257], [3.777, 2.18, 0.257], [5.036, 4.361, 0.257], [0.0, 0.0, 0.257], [-1.259, 2.18, 0.257], [0.0, 4.361, 1.799], [-1.259, 6.541, 1.799], [1.259, 2.18, 1.799], [2.518, 4.361, 1.799], [1.259, 6.541, 1.799], [3.777, 2.18, 1.799], [5.036, 4.361, 1.799], [0.0, 0.0, 1.799], [-1.259, 2.18, 1.799], [1.259, 5.088, 2.313], [3.777, 0.727, 2.313], [2.518, 2.907, 2.313], [3.777, 5.088, 2.313], [6.294, 0.727, 2.313], [5.036, 2.907, 2.313], [-1.259, 5.088, 2.313], [1.259, 0.727, 2.313], [0.0, 2.907, 2.313], [1.262, 5.09, 3.855], [3.781, 0.728, 3.854], [2.518, 2.908, 3.854], [3.778, 5.09, 3.856], [6.295, 0.727, 3.855], [5.034, 2.907, 3.855], [-1.259, 5.088, 3.855], [1.261, 0.728, 3.855], [0.001, 2.91, 3.854], [-1.26, 3.634, 4.366], [-2.516, 5.817, 4.369], [1.259, 3.635, 4.369], [2.519, 5.816, 4.372], [0.001, 1.456, 4.365], [5.038, 1.454, 4.372], [3.776, 3.636, 4.368], [2.521, 1.454, 4.368], [0.001, 5.816, 4.367], [-1.258, 3.632, 5.907], [-0.002, 1.459, 5.908], [1.256, 3.63, 5.911], [2.518, 5.814, 5.915], [-0.004, 5.818, 5.91], [-2.519, 5.814, 5.911], [5.033, 1.451, 5.915], [3.776, 3.633, 5.911], [2.524, 1.451, 5.913], [0.0, 0.008, 6.418], [3.779, 2.18, 6.43], [-2.516, 4.36, 6.418], [2.512, 4.356, 6.42], [-0.002, 4.364, 6.419], [6.29, 2.179, 6.425], [-1.262, 6.542, 6.432], [1.255, 6.539, 6.427], [1.266, 2.175, 6.424], [3.772, 6.546, 7.959], [2.513, 4.357, 7.963], [-2.523, 4.372, 7.961], [0.0, 4.361, 7.962], [6.292, 2.177, 7.97], [3.784, 2.18, 7.985], [1.271, 2.183, 7.974], [-1.26, 6.54, 7.986], [5.029, 0.004, 7.981], [0.005, 2.903, 8.448], [3.76, 5.096, 8.458], [1.254, 5.088, 8.465], [5.04, 2.922, 8.47], [1.254, 0.727, 8.477], [6.292, 0.723, 8.482], [-1.261, 5.084, 8.482], [3.772, 0.728, 8.505], [2.538, 2.909, 8.498], [0.019, 2.896, 9.99], [3.743, 5.102, 9.971], [1.265, 5.089, 10.043], [5.052, 2.919, 10.046], [-1.245, 5.081, 10.051], [1.255, 0.732, 10.052], [6.273, 0.733, 10.066], [2.541, 2.909, 10.1], [3.769, 0.726, 10.13], [1.274, 3.604, 10.473], [-1.206, 3.626, 10.505], [-0.022, 1.471, 10.528], [5.025, 1.47, 10.534], [-2.548, 5.771, 10.516], [0.001, 5.804, 10.536], [2.509, 1.454, 10.568], [3.808, 3.696, 10.56], [2.505, 5.822, 10.556], [-2.806, 5.471, 11.983], [4.047, 4.16, 12.084], [0.614, 4.455, 12.31], [5.934, 2.387, 12.373], [1.208, 1.069, 12.452], [2.865, 5.959, 13.069], [3.933, 0.486, 13.213], [2.927, 3.175, 13.667], [-1.83, 4.741, 13.754], [0.131, 2.601, 14.574], [1.1, 5.295, 15.246], [4.829, 2.128, 15.246], [1.947, 0.394, 15.269], [3.895, 4.844, 15.909], [-0.848, 4.293, 16.658], [6.713, 0.913, 16.635], [2.097, 2.652, 16.647], [3.872, 0.426, 17.425], [4.837, 3.124, 18.108], [1.987, 4.78, 18.111], [-2.72, 6.46, 18.146], [0.127, 2.586, 18.818], [2.916, 2.082, 19.629], [-0.821, 5.296, 19.582], [5.766, 0.438, 19.624], [3.901, 4.773, 20.313], [1.082, 0.981, 21.057], [5.837, 2.63, 21.032], [1.057, 4.268, 21.097], [3.852, 0.477, 21.827]]}}, {"contact_face": "(111)", "contact_strains_percent": [2.4, 2.4], "area_angstrom2": 49.4, "formula": "C164Au9Nb30", "electron_barrier_eV": 4.02, "hole_barrier_eV": 1.28, "interface_energy_J_per_m2": 3.5, "k_mesh": [4, 4, 1], "largest_force_eV_per_angstrom": 0.231, "relaxation_settled": true, "thickest_mixed_layer_angstrom": 0.0, "contact_atoms": 39, "contact_atoms_over_3.6_angstrom_from_the_semiconductors": 25, "structure_from_the_learned_potential": {"lattice_angstrom": [[7.553, 0.0, 0.0], [-3.777, 6.541, 0.0], [-3.471, -0.422, 33.333]], "species": ["Nb", "Nb", "Nb", "Au", "Nb", "Nb", "Nb", "Au", "Nb", "Nb", "Nb", "C", "C", "C", "C", "C", "C", "C", "C", "C", "C", "C", "C", "C", "C", "C", "C", "C", "C", "C", "C", "C", "C", "C", "C", "C", "C", "C", "C", "C", "C", "C", "C", "C", "C", "C", "C", "C", "C", "C", "C", "C", "C", "C", "C", "C", "C", "C", "C", "C", "C", "C", "C", "C", "C", "C", "C", "C", "C", "C", "C", "C", "C", "C", "C", "C", "C", "C", "C", "C", "C", "C", "C", "C", "C", "C", "C", "C", "C", "C", "C", "C", "C", "C", "C", "C", "C", "C", "C", "C", "C", "C", "C", "C", "C", "C", "C", "C", "C", "C", "C", "C", "C", "C", "C", "C", "C", "C", "C", "C", "C", "C", "C", "C", "C", "C", "C", "C", "C", "C", "C", "C", "C", "C", "C", "C", "C", "C", "C", "C", "C", "C", "C", "C", "C", "C", "C", "C", "C", "C", "C", "C", "C", "C", "C", "C", "C", "C", "C", "C", "C", "C", "C", "C", "C", "C", "C", "C", "C", "C", "C", "C", "C", "C", "C", "Nb", "Nb", "Nb", "Au", "Nb", "Nb", "Nb", "Au", "Nb", "Nb", "Nb", "Au", "Nb", "Nb", "Nb", "Au", "Nb", "Nb", "Nb", "Au", "Nb", "Nb", "Nb", "Au", "Nb", "Nb", "Nb", "Au"], "cartesian_positions_angstrom": [[4.802, 3.384, -13.095], [4.881, 0.144, -13.03], [1.96, 1.708, -13.014], [0.077, 3.889, -12.505], [2.838, 4.51, -11.636], [-2.136, 6.404, -10.932], [6.643, 0.918, -11.11], [3.873, 1.846, -10.945], [0.504, 5.742, -10.266], [-1.604, 3.699, -10.27], [1.21, 2.631, -10.212], [3.857, 5.185, -10.016], [6.277, 0.727, -8.567], [3.789, 5.114, -8.527], [1.27, 0.743, -8.523], [3.789, 0.721, -8.467], [-1.254, 5.1, -8.471], [2.52, 2.894, -8.435], [5.019, 2.907, -8.458], [-0.037, 2.915, -8.434], [1.274, 5.063, -8.418], [5.041, 1.452, -8.024], [3.768, 3.644, -8.012], [-2.514, 5.838, -8.0], [-0.024, 1.443, -8.036], [2.524, 1.44, -7.998], [2.515, 5.83, -8.012], [-1.275, 3.639, -7.964], [0.005, 5.815, -7.977], [1.255, 3.636, -7.952], [-2.517, 5.823, -6.442], [5.042, 1.456, -6.435], [3.769, 3.646, -6.432], [2.524, 5.817, -6.436], [0.001, 1.442, -6.437], [2.523, 1.453, -6.422], [-1.272, 3.641, -6.403], [1.253, 3.626, -6.397], [0.005, 5.811, -6.411], [3.782, 2.181, -5.926], [-1.261, 6.542, -5.915], [6.299, 2.182, -5.915], [2.524, 4.367, -5.911], [3.783, 6.536, -5.928], [5.039, 0.004, -5.922], [1.262, 2.173, -5.914], [5.029, 4.371, -5.918], [-0.004, 4.36, -5.906], [2.521, 0.003, -4.369], [2.516, 4.365, -4.371], [3.773, 2.181, -4.384], [1.261, 6.54, -4.373], [-1.256, 2.186, -4.372], [1.263, 2.173, -4.371], [3.783, 6.543, -4.371], [5.038, 4.365, -4.373], [-0.006, 4.365, -4.371], [5.036, 2.906, -3.864], [3.781, 5.094, -3.852], [6.293, 0.731, -3.86], [-0.002, 2.905, -3.858], [-1.26, 5.086, -3.847], [1.263, 0.725, -3.855], [2.519, 2.906, -3.866], [1.259, 5.09, -3.86], [3.778, 0.727, -3.867], [5.036, 2.907, -2.313], [3.777, 5.088, -2.313], [6.294, 0.727, -2.313], [0.0, 2.907, -2.313], [-1.259, 5.088, -2.313], [1.259, 0.727, -2.313], [2.518, 2.907, -2.313], [1.259, 5.088, -2.313], [3.777, 0.727, -2.313], [-1.259, 3.634, -1.799], [-2.518, 5.814, -1.799], [0.0, 1.454, -1.799], [1.259, 3.634, -1.799], [0.0, 5.814, -1.799], [2.518, 1.454, -1.799], [3.777, 3.634, -1.799], [2.518, 5.814, -1.799], [5.036, 1.454, -1.799], [-1.259, 3.634, -0.257], [-2.518, 5.814, -0.257], [0.0, 1.454, -0.257], [1.259, 3.634, -0.257], [0.0, 5.814, -0.257], [2.518, 1.454, -0.257], [3.777, 3.634, -0.257], [2.518, 5.814, -0.257], [5.036, 1.454, -0.257], [0.0, 4.361, 0.257], [-1.259, 6.541, 0.257], [1.259, 2.18, 0.257], [2.518, 4.361, 0.257], [1.259, 6.541, 0.257], [3.777, 2.18, 0.257], [5.036, 4.361, 0.257], [0.0, 0.0, 0.257], [-1.259, 2.18, 0.257], [0.0, 4.361, 1.799], [-1.259, 6.541, 1.799], [1.259, 2.18, 1.799], [2.518, 4.361, 1.799], [1.259, 6.541, 1.799], [3.777, 2.18, 1.799], [5.036, 4.361, 1.799], [0.0, 0.0, 1.799], [-1.259, 2.18, 1.799], [1.259, 5.088, 2.313], [3.777, 0.727, 2.313], [2.518, 2.907, 2.313], [3.777, 5.088, 2.313], [6.294, 0.727, 2.313], [5.036, 2.907, 2.313], [-1.259, 5.088, 2.313], [1.259, 0.727, 2.313], [0.0, 2.907, 2.313], [1.255, 5.09, 3.864], [3.773, 0.731, 3.861], [2.517, 2.903, 3.861], [3.777, 5.089, 3.863], [6.295, 0.728, 3.867], [5.039, 2.902, 3.858], [-1.253, 5.083, 3.854], [1.255, 0.724, 3.859], [0.003, 2.907, 3.858], [-1.254, 3.628, 4.373], [3.779, 3.631, 4.367], [1.261, 3.637, 4.37], [-2.514, 5.815, 4.377], [-0.002, 5.819, 4.379], [5.035, 1.456, 4.376], [2.517, 5.818, 4.376], [2.506, 1.452, 4.372], [0.0, 1.454, 4.37], [3.774, 3.632, 5.901], [-1.25, 3.626, 5.913], [1.257, 3.634, 5.916], [-2.521, 5.818, 5.911], [2.504, 1.451, 5.925], [5.039, 1.452, 5.926], [2.518, 5.822, 5.915], [-0.004, 1.452, 5.919], [-0.005, 5.814, 5.931], [-2.511, 4.348, 6.394], [3.764, 2.182, 6.404], [2.517, 4.365, 6.406], [0.005, 4.359, 6.427], [-1.258, 2.172, 6.434], [5.042, -0.003, 6.441], [-0.001, 0.007, 6.435], [1.246, 2.184, 6.429], [-1.279, 6.538, 6.435], [-2.514, 4.346, 7.95], [3.766, 2.176, 7.967], [2.526, 4.36, 7.98], [0.012, 4.362, 8.002], [7.544, -0.003, 8.008], [1.233, 2.2, 8.004], [5.041, -0.001, 8.026], [-1.28, 6.531, 8.012], [6.282, 2.156, 8.029], [3.819, 5.083, 8.428], [3.76, 0.708, 8.446], [5.007, 2.876, 8.444], [-1.253, 5.082, 8.447], [1.271, 5.089, 8.474], [2.507, 2.911, 8.474], [-0.022, 2.925, 8.53], [1.237, 0.744, 8.524], [6.291, 0.708, 8.557], [1.215, 0.842, 10.012], [-1.678, 3.816, 10.22], [3.545, 1.902, 10.27], [2.821, 4.753, 10.267], [0.327, 5.719, 10.961], [6.296, 1.105, 11.114], [0.929, 2.79, 10.944], [-2.498, 6.166, 11.636], [4.216, 3.458, 12.502], [-0.509, 3.987, 13.027], [2.3, 5.747, 13.043], [3.23, 0.758, 13.108], [0.419, 1.364, 13.689], [2.227, 3.54, 14.454], [-2.325, 5.176, 14.528], [5.17, 1.779, 14.473], [0.421, 5.675, 15.273], [2.351, 1.344, 15.928], [-0.54, 3.002, 15.921], [3.234, 6.199, 15.898], [4.183, 3.504, 16.672], [-1.504, 5.697, 17.448], [5.162, 0.821, 17.408], [1.408, 4.015, 17.417], [0.409, 1.315, 18.069], [-1.394, 3.45, 18.814], [3.243, 5.223, 18.867], [3.184, 1.778, 18.882], [0.466, 5.7, 19.657]]}, "structure_relaxed_in_r2scan": {"lattice_angstrom": [[7.553, 0.0, 0.0], [-3.777, 6.541, 0.0], [-3.426, -0.444, 33.325]], "species": ["Nb", "Nb", "Nb", "Au", "Nb", "Nb", "Nb", "Au", "Nb", "Nb", "Nb", "C", "C", "C", "C", "C", "C", "C", "C", "C", "C", "C", "C", "C", "C", "C", "C", "C", "C", "C", "C", "C", "C", "C", "C", "C", "C", "C", "C", "C", "C", "C", "C", "C", "C", "C", "C", "C", "C", "C", "C", "C", "C", "C", "C", "C", "C", "C", "C", "C", "C", "C", "C", "C", "C", "C", "C", "C", "C", "C", "C", "C", "C", "C", "C", "C", "C", "C", "C", "C", "C", "C", "C", "C", "C", "C", "C", "C", "C", "C", "C", "C", "C", "C", "C", "C", "C", "C", "C", "C", "C", "C", "C", "C", "C", "C", "C", "C", "C", "C", "C", "C", "C", "C", "C", "C", "C", "C", "C", "C", "C", "C", "C", "C", "C", "C", "C", "C", "C", "C", "C", "C", "C", "C", "C", "C", "C", "C", "C", "C", "C", "C", "C", "C", "C", "C", "C", "C", "C", "C", "C", "C", "C", "C", "C", "C", "C", "C", "C", "C", "C", "C", "C", "C", "C", "C", "C", "C", "C", "C", "C", "C", "C", "C", "C", "Nb", "Nb", "Nb", "Au", "Nb", "Nb", "Nb", "Au", "Nb", "Nb", "Nb", "Au", "Nb", "Nb", "Nb", "Au", "Nb", "Nb", "Nb", "Au", "Nb", "Nb", "Nb", "Au", "Nb", "Nb", "Nb", "Au"], "cartesian_positions_angstrom": [[4.8, 3.445, -13.097], [4.841, 0.151, -13.021], [1.956, 1.716, -13.075], [0.064, 3.913, -12.486], [2.815, 4.497, -11.594], [-2.134, 6.417, -10.968], [6.648, 0.865, -11.122], [3.872, 1.844, -10.986], [0.445, 5.736, -10.257], [-1.622, 3.687, -10.262], [1.18, 2.535, -10.237], [3.873, 5.263, -10.028], [6.284, 0.725, -8.547], [3.784, 5.114, -8.52], [1.28, 0.743, -8.525], [3.788, 0.722, -8.457], [-1.247, 5.098, -8.456], [2.511, 2.902, -8.453], [5.016, 2.902, -8.452], [-0.042, 2.91, -8.441], [1.285, 5.065, -8.403], [5.041, 1.449, -8.019], [3.765, 3.64, -8.025], [-2.506, 5.836, -7.997], [-0.014, 1.442, -8.023], [2.528, 1.449, -8.001], [2.521, 5.829, -7.997], [-1.272, 3.638, -7.954], [0.009, 5.814, -7.964], [1.25, 3.633, -7.968], [-2.516, 5.824, -6.432], [5.04, 1.457, -6.433], [3.768, 3.638, -6.438], [2.523, 5.818, -6.428], [0.001, 1.444, -6.434], [2.52, 1.451, -6.42], [-1.268, 3.638, -6.397], [1.255, 3.623, -6.399], [0.007, 5.812, -6.395], [3.776, 2.181, -5.922], [-1.257, 6.542, -5.916], [6.298, 2.175, -5.92], [2.518, 4.363, -5.917], [3.775, 6.541, -5.916], [5.041, 0.007, -5.917], [1.256, 2.173, -5.912], [5.026, 4.368, -5.92], [-0.003, 4.356, -5.904], [2.519, 0.002, -4.369], [2.519, 4.362, -4.368], [3.777, 2.182, -4.37], [1.261, 6.54, -4.37], [-1.256, 2.18, -4.371], [1.261, 2.174, -4.363], [3.774, 6.54, -4.369], [5.032, 4.361, -4.371], [-0.004, 4.361, -4.357], [5.036, 2.906, -3.858], [3.777, 5.087, -3.854], [6.293, 0.729, -3.856], [0.002, 2.904, -3.856], [-1.264, 5.092, -3.854], [1.257, 0.721, -3.853], [2.519, 2.909, -3.857], [1.259, 5.088, -3.855], [3.778, 0.727, -3.857], [5.036, 2.907, -2.313], [3.777, 5.088, -2.313], [6.294, 0.727, -2.313], [0.0, 2.907, -2.313], [-1.259, 5.088, -2.313], [1.259, 0.727, -2.313], [2.518, 2.907, -2.313], [1.259, 5.088, -2.313], [3.777, 0.727, -2.313], [-1.259, 3.634, -1.799], [-2.518, 5.814, -1.799], [0.0, 1.454, -1.799], [1.259, 3.634, -1.799], [0.0, 5.814, -1.799], [2.518, 1.454, -1.799], [3.777, 3.634, -1.799], [2.518, 5.814, -1.799], [5.036, 1.454, -1.799], [-1.259, 3.634, -0.257], [-2.518, 5.814, -0.257], [0.0, 1.454, -0.257], [1.259, 3.634, -0.257], [0.0, 5.814, -0.257], [2.518, 1.454, -0.257], [3.777, 3.634, -0.257], [2.518, 5.814, -0.257], [5.036, 1.454, -0.257], [0.0, 4.361, 0.257], [-1.259, 6.541, 0.257], [1.259, 2.18, 0.257], [2.518, 4.361, 0.257], [1.259, 6.541, 0.257], [3.777, 2.18, 0.257], [5.036, 4.361, 0.257], [0.0, 0.0, 0.257], [-1.259, 2.18, 0.257], [0.0, 4.361, 1.799], [-1.259, 6.541, 1.799], [1.259, 2.18, 1.799], [2.518, 4.361, 1.799], [1.259, 6.541, 1.799], [3.777, 2.18, 1.799], [5.036, 4.361, 1.799], [0.0, 0.0, 1.799], [-1.259, 2.18, 1.799], [1.259, 5.088, 2.313], [3.777, 0.727, 2.313], [2.518, 2.907, 2.313], [3.777, 5.088, 2.313], [6.294, 0.727, 2.313], [5.036, 2.907, 2.313], [-1.259, 5.088, 2.313], [1.259, 0.727, 2.313], [0.0, 2.907, 2.313], [1.26, 5.086, 3.857], [3.778, 0.729, 3.858], [2.52, 2.905, 3.855], [3.777, 5.09, 3.855], [6.298, 0.728, 3.856], [5.033, 2.906, 3.855], [-1.259, 5.09, 3.856], [1.258, 0.724, 3.856], [-0.0, 2.908, 3.854], [-1.258, 3.633, 4.365], [3.776, 3.636, 4.362], [1.26, 3.631, 4.364], [-2.518, 5.814, 4.37], [0.0, 5.817, 4.371], [5.038, 1.454, 4.37], [2.517, 5.817, 4.368], [2.514, 1.449, 4.37], [0.003, 1.457, 4.368], [3.778, 3.631, 5.908], [-1.249, 3.628, 5.914], [1.258, 3.637, 5.909], [-2.52, 5.811, 5.918], [2.509, 1.449, 5.92], [5.038, 1.454, 5.921], [2.522, 5.821, 5.914], [0.004, 1.458, 5.915], [0.001, 5.818, 5.923], [-2.508, 4.348, 6.399], [3.766, 2.177, 6.402], [2.518, 4.363, 6.397], [0.007, 4.364, 6.422], [-1.251, 2.175, 6.432], [5.042, 0.002, 6.428], [0.003, 0.011, 6.426], [1.256, 2.19, 6.432], [-1.268, 6.534, 6.437], [-2.518, 4.354, 7.965], [3.771, 2.17, 7.963], [2.524, 4.369, 7.966], [0.013, 4.369, 8.006], [7.547, 0.008, 7.992], [1.248, 2.199, 7.997], [5.046, 0.005, 8.014], [-1.267, 6.532, 8.022], [6.298, 2.163, 8.023], [3.809, 5.096, 8.4], [3.775, 0.702, 8.452], [5.016, 2.876, 8.446], [-1.259, 5.078, 8.457], [1.272, 5.102, 8.461], [2.513, 2.923, 8.472], [0.0, 2.93, 8.525], [1.242, 0.743, 8.516], [6.296, 0.716, 8.538], [1.164, 0.88, 10.022], [-1.572, 3.733, 10.242], [3.596, 1.863, 10.273], [2.854, 4.749, 10.27], [0.386, 5.726, 10.998], [6.374, 1.131, 11.157], [0.981, 2.818, 10.914], [-2.448, 6.117, 11.586], [4.184, 3.477, 12.476], [-0.476, 3.969, 13.056], [2.339, 5.742, 13.027], [3.222, 0.768, 13.086], [0.453, 1.338, 13.655], [2.264, 3.505, 14.48], [-2.362, 5.142, 14.507], [5.206, 1.76, 14.443], [0.419, 5.673, 15.272], [2.348, 1.318, 15.887], [-0.544, 2.983, 15.899], [3.237, 6.194, 15.9], [4.185, 3.479, 16.669], [-1.496, 5.687, 17.43], [5.168, 0.818, 17.416], [1.402, 3.995, 17.429], [0.421, 1.308, 18.053], [-1.387, 3.479, 18.817], [3.242, 5.177, 18.863], [3.188, 1.757, 18.852], [0.462, 5.702, 19.665]]}}], "run_times": ["structure search with the learned potential PET-MAD, 2 runs (203 to 240 atoms): 1,042 to 1,060 s each on 16 vCPUs (AMD EPYC).", "r²SCAN relaxation in our DFT code, 2 runs (203 to 240 atoms): 353 to 634 s each on 16 vCPUs (Intel Xeon).", "r²SCAN single point in our DFT code (240 atoms): 1,308 s on 16 vCPUs (Intel Xeon).", "r²SCAN single point in our DFT code (203 atoms): 129 s on 16 vCPUs (Intel Xeon)."]}